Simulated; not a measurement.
{"material": "amorphous Sb₂₂Ge₁₂S₅₃Se₁₃", "nominal_atomic_percent": {"Ge": 12.0, "S": 53.0, "Sb": 22.0, "Se": 13.0}, "how_its_cells_were_made": "A learned potential (a NEP) cooled 6 melts of about 100 atoms (starting temperature 1200 K) at 0.7 K/ps, under 0.3 GPa, and another, PET-MAD, annealed them. VASP, in r²SCAN+rVV10 without spin, then relaxed each glass's atoms and volume at 0 K. The melts were cooled under a load, which was chosen to bring six trial glasses near their measured densities. So fast a quench leaves more disorder than a real glass has, and the composition may really crystallise or unmix.", "cell": "Number 3 of 6. One cell's values scatter about the glass's.", "atoms_in_the_cell": {"Ge": 12, "S": 53, "Sb": 22, "Se": 13}, "structure": {"method": "A learned potential's quench, last relaxed in r²SCAN+rVV10 by our DFT code.", "cubic_cell_side_angstrom": 14.169, "positions_angstrom": {"Ge": [[11.37, 13.69, 3.68], [8.27, 13.02, 2.52], [3.59, 1.63, 14.01], [12.39, 3.78, 10.15], [2.41, 2.52, 4.8], [12.42, 11.8, 5.65], [11.63, 11.67, 9.06], [9.66, 8.14, 13.72], [5.65, 9.25, 5.24], [9.53, 5.95, 1.49], [5.22, 4.16, 13.33], [10.64, 0.56, 0.34]], "S": [[3.25, 3.33, 12.62], [9.32, 5.95, 13.43], [5.08, 11.59, 5.02], [9.45, 12.87, 0.6], [13.19, 10.41, 9.97], [11.57, 11.47, 3.59], [0.21, 2.7, 4.41], [7.74, 9.07, 11.02], [0.67, 9.14, 12.55], [13.3, 9.14, 1.59], [4.65, 7.49, 10.2], [7.73, 5.19, 2.55], [6.02, 6.03, 9.92], [7.96, 10.86, 2.92], [12.47, 14.07, 5.57], [7.97, 9.49, 13.06], [6.21, 4.2, 5.68], [4.59, 13.96, 13.36], [13.99, 6.39, 3.9], [3.06, 11.21, 5.12], [2.48, 7.82, 5.21], [9.81, 8.14, 1.79], [2.34, 7.61, 1.27], [9.48, 0.48, 8.03], [9.05, 6.4, 7.86], [3.43, 0.67, 4.22], [9.25, 14.13, 4.17], [1.71, 5.65, 9.03], [12.46, 13.74, 9.28], [9.73, 11.51, 10.25], [2.9, 2.64, 7.0], [3.09, 4.35, 3.7], [6.27, 13.83, 2.34], [1.99, 11.2, 0.46], [10.53, 7.36, 4.95], [8.09, 14.15, 11.44], [9.42, 2.38, 0.05], [5.42, 8.6, 3.2], [2.06, 6.22, 12.29], [12.13, 0.82, 2.02], [7.54, 9.35, 6.34], [13.42, 2.98, 8.35], [10.86, 11.05, 7.05], [5.56, 6.29, 13.66], [2.3, 9.75, 9.47], [9.41, 9.42, 9.97], [5.09, 11.67, 11.15], [0.63, 12.83, 3.18], [0.21, 10.97, 6.07], [3.63, 12.88, 8.23], [10.31, 2.99, 10.37], [6.88, 3.24, 12.21], [6.82, 0.75, 10.06]], "Sb": [[1.01, 11.84, 9.16], [4.53, 10.72, 8.94], [2.64, 13.17, 1.87], [9.06, 3.17, 3.1], [1.58, 13.24, 5.4], [0.97, 6.04, 6.05], [10.45, 0.57, 10.39], [13.15, 10.48, 13.68], [1.42, 9.68, 2.36], [7.38, 13.4, 8.11], [3.85, 7.78, 12.64], [7.7, 2.99, 7.29], [4.21, 4.76, 6.96], [0.42, 7.15, 13.95], [11.16, 5.8, 6.74], [3.83, 13.76, 10.78], [8.19, 7.03, 5.62], [5.6, 11.18, 2.47], [14.11, 7.3, 9.63], [0.79, 4.44, 2.74], [7.14, 1.31, 13.76], [1.33, 3.28, 9.67]], "Se": [[13.98, 3.49, 11.82], [5.28, 2.82, 1.2], [4.1, 8.21, 6.7], [5.03, 4.1, 9.35], [1.45, 13.02, 11.45], [11.17, 4.48, 2.34], [11.65, 8.59, 12.6], [11.76, 6.03, 9.98], [9.78, 3.36, 5.66], [6.38, 0.9, 6.46], [11.92, 0.1, 12.59], [1.53, 1.09, 0.76], [13.43, 7.75, 7.12]]}}, "density": {"method": "The volume that VASP's r²SCAN+rVV10 gave after the learned potential's quench.", "known_error": "It was about 4% under the measured density in 32 chalcogenide glasses and films.", "g_per_cm3": 3.66}, "thermal_conductivity": {"method": "Calculated by the harmonic theory of Allen and Feldman, in r²SCAN+rVV10 without spin, by our plane-wave PAW DFT code. That relaxed the cell's atoms again at its volume, to 0.003 eV/Å, and found its force constants by perturbation theory, at 300 eV and Γ. They were interpolated to 4×4×4 wavevectors, with the long-ranged forces of the Born charges. A mode's diffusivity sums its couplings to the others by the heat flux, and we gave that sum's delta function a Gaussian's standard deviation of 0.51 meV, which is four spacings of the lower half of the modes. The modes have Bose–Einstein statistics, and the structure is frozen at every temperature. Anharmonicity, the long free paths of sound waves, any electrons' heat and a film's interfaces are left out.", "known_error": "It usually reads low, and it failed its check on changes. For about 35 chalcogenide glasses and films at room temperature, it gave a median of about 0.75 of the measured value, and 0.6 to 1.15 for eight in ten. Most bulk selenides read about 0.7, as did Ge₂Sb₂Te₅, the best-measured film, while one laboratory's films and two Te-rich glasses mostly read high. It followed the changes among bulk Ge–Ga–Se glasses, but among like tellurides it did worse than assuming none. Other temperatures are unchecked, and many such glasses soften or crystallise below 600 K.", "cautions": ["Some of these results are doubtful; see the notes after them."], "at_300_k_w_per_m_k": 0.152, "along_x_y_and_z_at_300_k_w_per_m_k": [0.162, 0.144, 0.149], "by_temperature_w_per_m_k": {"100 K": 0.129, "150 K": 0.141, "200 K": 0.147, "250 K": 0.15, "300 K": 0.152, "400 K": 0.154, "500 K": 0.155, "600 K": 0.155}, "notes_on_the_results": {"cautions": ["In this cell, some interpolated modes away from Γ are imaginary, and are left out."]}}, "dielectric_response": {"method": "Perturbation theory in r²SCAN+rVV10 by our DFT code, on one shifted k-point, with the ions' part from the harmonic modes at Γ. One soft mode can dominate that part in a cell.", "known_error": "These weren't checked against measurements, and defect levels in a quenched cell's gap can inflate them. In 99 chalcogenide cells the electronic constant was a median 6% above that of a method in VASP, and the static one 9%. In this cell, the program warned that the k-points may be too few for this response.", "electronic_dielectric_constant": 6.56, "static_dielectric_constant": 18.2, "mean_born_charges_e": {"Ge": 2.63, "S": -1.44, "Sb": 2.85, "Se": -1.37}}, "run_times": ["r²SCAN+rVV10 relaxation, perturbation theory with a field and Allen–Feldman sums in our DFT code (100 atoms): 629 s on 16 vCPUs (AMD EPYC)."]}